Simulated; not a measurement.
{"formula": "La2MgMoO6", "space_group": "P-1", "property": "surface energy and band edges", "of": {"face": "(0 0 1)", "termination": "half a plane of Mg, with 2 O at 0.91 Å beneath it as cut"}, "method": {"name": "r²SCAN+U (U = 2.7 eV on Mo) on a slab", "program": "dft"}, "notes": ["The cut leaves half of one plane on each side, and a face that ends in a whole plane can have very different values.", "In the slab, the orbitals that have a U started from the crystal's own filling. The free atoms were slightly shaken. The outer ions' other fillings weren't searched, and one may lie lower.", "The slab is bare and stoichiometric. A learned potential (PET-OMat) chose its cut and starting positions, from which r²SCAN+U relaxed it.", "The remaining notes are on the crystal's structure and ground state.", "The gap in r²SCAN+U may be too narrow, but a U on Mo or W can also open a gap in a crystal that is really a metal.", "r²SCAN+U can choose the wrong magnetic order, or give one to a crystal that really has none."], "caution": "Some of these results are doubtful; see the notes after them.", "structure": {"cell": {"a": 5.607, "b": 5.604, "c": 5.598, "alpha": 90.17, "beta": 118.8, "gamma": 119.79}, "sites": [["La", "2i", 0.4898, 0.7377, 0.2357], ["Mg", "1a", 0, 0, 0], ["Mo", "1g", 0, 0.5, 0.5], ["O", "2i", 0.0138, 0.6993, 0.8088], ["O", "2i", 0.0888, 0.8392, 0.3488], ["O", "2i", 0.4966, 0.3063, 0.1987]], "relaxed_in": "r²SCAN+U (U = 2.7 eV on Mo)", "starting_structure": "a calculated one from the Alexandria database", "slab": {"atoms": 60, "thickness_A": 13.9, "surface_cell": {"a": 5.6, "b": 9.73, "gamma": 90.2}}}, "values": {"surface_energy_J_per_m2": null, "ionisation_energy_eV": null, "electron_affinity_eV": null}, "ground_state": {"method": "r²SCAN+U", "program": "dft", "energy_above_hull_meV_per_atom": 0, "magnetic_order": "antiferromagnetic"}, "notes_on_the_results": {"notes": ["The slab, or the cell that it's set against, may not have kept the crystal's state of spins and orbitals. More than 3.5 Å below the face, neighbouring atoms move 1.0 Å against each other as the slab relaxes, so it may no longer be a piece of this crystal. So its figures are unreliable, and none is given as a value.", "The cut breaks 14.7 La–O (2.48 to 2.49 Å) and 11.0 Mg–O (2.05 to 2.10 Å) bonds per nm², besides 7.3 La–O (3.31 Å) contacts, for the two new faces together.", "The remaining notes are on the crystal's structure and ground state.", "Learned potentials relaxed some other structures of this formula and put them higher, and DFT didn't calculate them, so one may still be lower."], "on_the_method": {"known_error": "None applies, since it gives no value."}}, "run_times": {"this_property": ["The learned potential PET-OMat, first guess at the structure, which DFT may not use (20 atoms): 11 s on 4 vCPUs (AMD EPYC).", "The learned potential PET-OMat, screening and relaxations of candidate slabs, 3 runs (at most 96 atoms): from 94 s (1 face) to 4.5 min (12 faces) on 16 vCPUs (Intel Xeon), summing to 7.6 min.", "r²SCAN+U relaxation in a fixed cell, 11 runs (spin-polarised): from 37 s (20 atoms, 72 k-points, 5 steps) to 12 min (60 atoms, 6 k-points, cell with vacuum, 29 steps) on 16 vCPUs, summing to 52 min.", "r²SCAN+U single point, 14 runs (spin-polarised): from 11 s (20 atoms, 54 k-points) to 9.8 min (100 atoms, 12 k-points, cell with vacuum) on 16 vCPUs, summing to 41 min.", "r²SCAN+U single point with band energies, 3 runs (spin-polarised): from 10 s (20 atoms, 36 k-points, bands at 1 k-point) to 7.6 min (120 atoms, 6 k-points, bands at 17 k-points, cell with vacuum) on 16 vCPUs, summing to 15 min.", "HSE06 single point with band energies, 2 runs (20 atoms, 36 k-points, bands at 2 k-points, spin-polarised): 63 to 67 s each on 16 vCPUs.", "PBEsol+U single point, 2 runs (20 atoms, 12 k-points, spin-polarised): 7 to 8 s each on 4 vCPUs (AMD EPYC).", "PBEsol+U search for the lowest filling of the orbitals (20 atoms, 12 k-points, spin-polarised, light settings): 46 s on 4 vCPUs (AMD EPYC).", "HSE06 single point (80 atoms, 4 k-points, spin-polarised, cell with vacuum): 2.5 h on 32 vCPUs (AMD EPYC).", "Together these used 113 vCPU-hours.", "These runs were for 5 cuts of its faces together."]}}